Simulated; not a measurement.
{"material": "amorphous Si₈₀Al₂₀ oxide", "nominal_atomic_percent": {"Al": 6.9, "O": 65.52, "Si": 27.59}, "how_its_cells_were_made": "The learned potential PET-MAD-S 1.6 cooled 6 melts of about 100 atoms (starting temperature 4100 to 4400 K) at 90 to 97 K/ps, with its pressure corrected to DFT's, to 45% of their starting temperature, and then to 300 K in a few ps. VASP, in r²SCAN+rVV10 without spin, then relaxed each glass's atoms and volume at 0 K. Springs kept the hot anions from pairing. So fast a quench leaves more disorder than a real glass has, and the composition may really crystallise or unmix.", "cell": "Number 5 of 6. One cell's values scatter about the glass's.", "atoms_in_the_cell": {"Al": 6, "O": 65, "Si": 28}, "structure": {"method": "A learned potential's quench, last relaxed in r²SCAN+rVV10 by our DFT code.", "cubic_cell_side_angstrom": 11.166, "positions_angstrom": {"Al": [[1.28, 3.81, 8.93], [0.96, 9.56, 9.41], [0.45, 1.13, 8.75], [1.18, 5.16, 11.14], [7.68, 1.33, 6.44], [7.6, 9.73, 6.82]], "O": [[1.28, 6.78, 0.54], [0.3, 3.85, 0.61], [9.28, 6.59, 4.18], [2.27, 3.43, 3.56], [10.79, 2.7, 8.94], [8.87, 7.55, 1.73], [6.53, 9.08, 5.66], [2.71, 0.49, 11.15], [4.05, 2.66, 10.73], [3.38, 7.99, 1.64], [11.01, 10.74, 4.84], [4.42, 10.29, 7.2], [9.81, 6.57, 7.69], [1.72, 9.29, 11.11], [5.55, 4.17, 0.77], [4.23, 4.59, 6.15], [2.59, 8.64, 6.54], [4.72, 5.38, 10.1], [11.01, 2.61, 2.88], [9.16, 9.2, 3.79], [8.91, 4.51, 8.97], [0.28, 7.73, 5.84], [8.9, 0.26, 0.41], [2.12, 8.26, 3.97], [5.75, 10.02, 9.56], [9.43, 8.98, 6.42], [7.02, 3.39, 2.86], [5.03, 6.97, 5.15], [0.01, 0.54, 7.22], [1.96, 1.99, 9.16], [0.77, 2.09, 5.23], [3.46, 6.31, 7.95], [1.86, 4.21, 7.36], [2.13, 10.41, 8.49], [2.62, 10.3, 2.32], [3.33, 7.62, 10.16], [8.29, 2.09, 9.86], [9.81, 4.89, 2.36], [2.44, 4.46, 10.15], [7.41, 8.37, 10.86], [4.65, 9.1, 3.7], [0.09, 8.51, 8.42], [6.7, 1.74, 0.88], [4.53, 2.59, 2.49], [2.23, 0.01, 5.94], [6.9, 2.21, 5.21], [8.47, 11.03, 5.73], [6.71, 0.19, 7.48], [9.13, 2.75, 1.05], [7.76, 8.92, 8.33], [2.31, 6.18, 5.63], [5.66, 7.48, 8.97], [0.32, 11.05, 1.2], [9.39, 6.7, 10.38], [0.11, 4.65, 4.52], [4.33, 5.05, 3.53], [6.95, 7.75, 3.47], [8.85, 3.95, 4.65], [0.22, 5.27, 9.49], [11.08, 11.0, 9.88], [10.0, 9.11, 0.01], [4.43, 0.98, 8.97], [6.52, 4.85, 4.99], [8.7, 2.34, 7.35], [3.1, 4.56, 1.29]], "Si": [[10.5, 7.92, 7.14], [9.6, 10.01, 5.09], [9.88, 5.79, 9.13], [0.76, 3.21, 4.08], [1.89, 10.68, 0.95], [4.06, 4.26, 11.08], [7.29, 3.55, 4.44], [10.37, 3.52, 1.69], [8.89, 7.91, 0.16], [3.55, 3.89, 2.72], [2.83, 10.14, 7.04], [3.23, 8.91, 2.98], [9.14, 2.92, 8.75], [5.81, 8.25, 4.53], [5.34, 10.99, 8.33], [5.01, 5.37, 4.96], [6.66, 8.66, 9.45], [1.85, 7.7, 5.47], [8.55, 7.75, 3.29], [2.47, 7.79, 0.33], [3.3, 1.5, 10.0], [10.28, 10.68, 0.16], [8.19, 1.73, 0.27], [4.31, 6.66, 9.26], [0.72, 0.59, 5.79], [9.79, 5.07, 3.97], [5.96, 2.95, 1.73], [2.92, 5.27, 6.83]]}}, "density": {"method": "The volume that VASP's r²SCAN+rVV10 gave after the learned potential's quench.", "known_error": "It was 4% from the measured density (root mean square) in 45 oxide glasses and dense films.", "g_per_cm3": 2.37}, "thermal_conductivity": {"method": "Calculated by the harmonic theory of Allen and Feldman, in r²SCAN+rVV10 without spin, by our plane-wave PAW DFT code. That relaxed the cell's atoms again at its volume, to 0.003 eV/Å, and found its force constants by perturbation theory, at 500 eV and Γ. They were interpolated to 4×4×4 wavevectors, with the long-ranged forces of the Born charges. A mode's diffusivity sums its couplings to the others by the heat flux, and we gave that sum's delta function a Gaussian's standard deviation of 1.5 meV, which is four spacings of the lower half of the modes. The modes have Bose–Einstein statistics, and the structure is frozen at every temperature. Anharmonicity, the long free paths of sound waves, any electrons' heat and a film's interfaces are left out.", "known_error": "It usually reads low, and it failed its check on films. For about 55 bulk oxide glasses at room temperature, it gave a median 0.8 of the measured value, and 0.65 to 1.1 for eight in ten. About a quarter of those were measured as diffusivities, which we multiplied by our own heat capacities. For 19 oxide and nitride films the median was 0.8 too, but that range was 0.5 to 1.6, and it predicted the changes between one laboratory's films no better than assuming none. In–Zn and In–Ga–Zn oxides read 0.45 to 0.75, and no oxide of Hf or Zr could be checked. Other temperatures are nearly unchecked, and the cold values can be much lower still, as Si₃N₄'s was at 100 K.", "at_300_k_w_per_m_k": 0.971, "along_x_y_and_z_at_300_k_w_per_m_k": [0.975, 0.937, 1.0], "by_temperature_w_per_m_k": {"100 K": 0.464, "150 K": 0.657, "200 K": 0.794, "250 K": 0.895, "300 K": 0.971, "400 K": 1.08, "500 K": 1.14, "600 K": 1.19}}, "dielectric_response": {"method": "Perturbation theory in r²SCAN+rVV10 by our DFT code, on a shifted 2×2×2 mesh, with the ions' part from the harmonic modes at Γ. One soft mode can dominate that part in a cell.", "known_error": "These weren't themselves checked against measurements. In 356 oxide cells both constants were a median 2% above those of a method in VASP, whose static constant erred by about 25% against measured oxides. That one was 1.6 to 1.8 times too high for five of nine films with much La or Zr, and only 0.4 to 0.6 of the four highest measured constants, those of Nb₂O₅, SrTa₂O₆, LaLuO₃ and a bismuth borate.", "electronic_dielectric_constant": 2.24, "static_dielectric_constant": 4.69, "mean_born_charges_e": {"Al": 2.71, "O": -1.64, "Si": 3.23}}, "run_times": ["r²SCAN+rVV10 relaxation, perturbation theory with a field and Allen–Feldman sums in our DFT code (99 atoms): 404 s on 16 vCPUs (AMD EPYC)."]}